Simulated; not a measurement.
{"material": "amorphous SiO₂/largely crystalline HfO₂ with an oxide layer of 75% Pb and 25% Sc", "family": "dipole layers between amorphous silica and largely crystalline hafnia", "design": {"dopant": "Sc", "codopant": "Pb", "share": 75}, "added_cations_1e14_per_cm2": {"Pb": 5.44, "Sc": 1.81}, "method": "Learned potentials made this structure. NEP89 quenched the two films, and PET-MAD relaxed them, and then, with every mass set to 25 u, melted the middle of the stack at 5000 K, held it at 3200 K for 4.5 ps, cooled it to 1400 K in 9 ps and then to 100 K, and relaxed it. r²SCAN at 500 eV (PAW, Γ point, dipole correction) then relaxed it for up to 12 steps, towards 0.12 eV/Å. Atoms tagged 0 stayed where the potentials put them, and those tagged 2 moved as one body. The undoped stacks' and crystalline oxides' values were calculated beforehand in the DFT code, with the same PAW files. A threshold shift is the vacuum step of a blank, which is the same stack with a layer of HfO₂, less this stack's.", "check_against_measurements": "This method missed its check: for six elements, differences between mean shifts were 0.32 V off, where 0.25 was allowed and predicting no change gives 0.44. That supports a large change's direction, and not its size. The other quantities are unchecked. No measured shift was compared for Pb. Measured with Sc alone, in other stacks: −0.05 V for a whole film of its oxide, with fixed charge taken out (Adachi et al., ECS Transactions 11(4), 157, 2007).", "limits": "There is no silicon channel, gate metal or fixed charge, and the layer was put at the interface by hand. The potentials have no explicit long-range electrostatics. PET-MAD's energies favour large dipoles more than r²SCAN's do, so it probably exaggerates differences between layers. The slab's free faces can set its gap. The melt's height is fixed by an assumed volume for each oxide, which the added thickness mostly repeats.", "note": "This is one small glass. Its step scatters from glass to glass by 0.6 to 1.2 V, depending on the layer, so only the mean of many is a prediction. A state's shares are as the DFT code divides it among the atoms, and another division would give other shares.", "zero_of_the_shifts": "The blank only adds HfO₂ to HfO₂, which should shift nothing, yet its vacuum step lies 0.26 ± 0.05 V from that of the stack with no layer, for an unknown cause. So the zero of these shifts is unsure by about that much, and those from the blank were mostly more negative than the measured ones.", "threshold_shift_of_all_cells_V": {"mean": -0.781, "standard_error": 0.069, "cells": 127, "mean_from_the_stack_with_no_layer": -0.507}, "r2SCAN": {"vacuum_step_hafnia_less_silica_eV": -1.469, "slab_gap_eV": 3.291, "highest_filled_state_shares": {"O": 0.74, "Si": 0.02, "Hf": 0.01, "Pb": 0.22, "Sc": 0.01}, "lowest_empty_state_shares": {"O": 0.39, "Si": 0.0, "Hf": 0.6, "Pb": 0.0, "Sc": 0.0}, "threshold_shift_V": -0.458, "largest_force_left_eV_per_angstrom": 0.237, "dopants": {"Pb": {"effective_coordination_number": 3.47, "oxygen_bond_angstrom": 2.363, "share_of_its_oxygens_on_Si": 0.39, "share_of_its_oxygens_on_Hf": 0.56}, "Sc": {"effective_coordination_number": 4.64, "oxygen_bond_angstrom": 2.058, "share_of_its_oxygens_on_Si": 0.6, "share_of_its_oxygens_on_Hf": 0.3}}, "Si_O_Si_bridges": 44, "oxygens_on_one_Si": 8, "O_O_bonds": 0}, "structure_from_the_learned_potentials": {"cell_angstrom": [10.5, 10.5, 29.0], "elements": "O O O O Si O O Si Si Si O O Si O O O O Si Si O O O O O Si Si O Si O O O O O Si Si Si O Si Si Si Si O O O O O O Si O O O O O O O O O O Si Si Si O O Si O O Si O O O Si O O O O O Hf O O Hf O O O O Hf O O O O O O O Hf O Hf O Hf O O Hf O O Hf Hf Hf Hf O Hf Hf O O Hf O O Hf O O O O O O Hf Hf O Hf O O O O O Hf Hf Hf O O Hf O Hf O O Hf O O O Pb Pb O Sc O Sc Pb O Pb Pb Pb O O O O O O", "tags": "10110100000110001001000101100101011111111000110110010101111011101001000121111222212212211111221112221112111221121212212121112112121222221221122211111111111111111", "positions_angstrom": [[1.484, 5.676, 10.33], [8.428, 9.501, 7.194], [1.226, 2.484, 9.387], [0.772, 6.879, 12.464], [6.46, 1.243, 5.717], [6.029, 7.072, 11.344], [7.334, 5.438, 5.434], [0.918, 10.482, 6.232], [5.293, 10.36, 7.962], [8.407, 6.592, 5.893], [3.147, 2.494, 5.8], [8.947, 5.597, 12.717], [7.192, 8.211, 11.088], [2.041, 4.934, 5.771], [6.105, 4.55, 7.684], [6.341, 0.931, 7.31], [5.194, 0.073, 9.544], [0.314, 2.493, 8.044], [7.405, 8.448, 7.889], [1.41, 10.455, 9.972], [0.814, 1.424, 6.954], [8.409, 8.034, 5.062], [5.873, 8.886, 7.501], [5.158, 4.678, 12.381], [0.693, 5.272, 6.638], [5.814, 0.06, 12.787], [5.32, 1.336, 11.753], [3.574, 0.929, 5.846], [9.287, 2.164, 8.437], [5.102, 2.73, 9.496], [3.861, 0.274, 7.321], [6.441, 0.992, 13.93], [2.281, 0.068, 5.334], [1.235, 9.17, 9.014], [1.908, 5.824, 11.89], [9.615, 7.072, 12.696], [3.401, 6.545, 11.88], [1.326, 6.873, 9.278], [8.758, 2.213, 9.997], [8.738, 4.005, 12.32], [0.949, 1.411, 10.587], [7.872, 6.982, 7.385], [10.147, 10.115, 5.283], [5.003, 0.852, 5.048], [8.686, 7.84, 11.608], [2.48, 8.079, 9.208], [0.218, 3.897, 7.303], [5.761, 1.446, 10.192], [1.22, 2.491, 14.512], [9.927, 5.966, 5.867], [1.153, 6.205, 7.866], [6.744, 9.573, 11.879], [7.592, 0.254, 5.057], [1.735, 9.519, 14.71], [3.555, 4.084, 7.811], [7.348, 1.457, 10.055], [4.74, 5.304, 9.841], [8.584, 3.688, 10.68], [2.063, 2.852, 13.176], [6.264, 4.364, 6.052], [4.888, 5.878, 11.376], [9.851, 1.311, 10.816], [0.148, 8.023, 9.522], [4.898, 4.13, 8.725], [1.795, 1.759, 11.911], [6.743, 2.852, 5.603], [3.355, 4.049, 6.185], [10.026, 3.228, 12.82], [0.94, 9.397, 7.436], [4.732, 4.597, 5.497], [8.635, 9.6, 5.585], [7.398, 8.496, 9.506], [4.589, 9.49, 22.137], [9.913, 0.313, 16.284], [3.3, 9.499, 18.39], [6.033, 7.763, 19.971], [7.217, 2.304, 19.853], [7.358, 0.744, 23.897], [2.06, 9.489, 21.931], [0.818, 2.491, 23.519], [7.357, 7.746, 23.908], [8.199, 4.181, 20.184], [7.357, 4.239, 23.903], [4.914, 4.245, 23.945], [4.552, 0.78, 18.594], [4.914, 7.739, 23.948], [4.593, 2.493, 22.132], [8.514, 7.78, 20.307], [3.265, 7.71, 20.283], [8.523, 0.709, 20.25], [3.216, 4.232, 20.226], [5.636, 2.725, 18.708], [6.063, 2.491, 23.526], [9.836, 9.49, 22.14], [1.796, 2.488, 19.725], [0.714, 0.735, 19.922], [7.121, 9.503, 19.823], [4.916, 0.743, 23.948], [7.309, 5.999, 21.948], [6.061, 9.49, 23.529], [9.617, 4.4, 16.353], [8.677, 6.026, 18.371], [9.828, 0.665, 18.298], [0.812, 5.991, 23.522], [1.878, 9.502, 19.783], [2.03, 5.971, 19.849], [5.694, 5.574, 18.789], [3.474, 7.741, 22.417], [6.057, 5.992, 23.529], [8.477, 9.47, 18.305], [5.786, 9.543, 18.26], [8.722, 7.743, 22.43], [4.72, 0.801, 16.586], [7.307, 9.492, 21.944], [7.267, 6.094, 19.847], [4.592, 5.993, 22.129], [10.17, 4.245, 23.95], [5.973, 0.684, 20.117], [2.111, 7.744, 23.895], [10.103, 7.446, 16.639], [9.838, 5.994, 22.136], [9.585, 4.003, 18.267], [4.564, 7.818, 18.521], [3.195, 0.785, 20.269], [3.478, 4.242, 22.414], [3.102, 6.071, 18.139], [4.488, 4.411, 16.275], [2.064, 2.494, 21.931], [4.874, 7.598, 16.565], [2.111, 4.238, 23.888], [4.342, 4.192, 18.18], [3.479, 0.741, 22.414], [8.725, 4.243, 22.429], [10.171, 0.742, 23.948], [9.84, 2.495, 22.136], [0.816, 9.489, 23.521], [0.765, 7.568, 19.818], [8.728, 0.742, 22.426], [2.111, 0.739, 23.885], [3.121, 2.422, 18.234], [9.746, 7.893, 18.546], [2.061, 5.998, 21.935], [10.168, 7.739, 23.953], [7.313, 2.497, 21.942], [2.571, 9.337, 12.698], [9.408, 2.429, 14.829], [7.452, 3.519, 13.162], [5.534, 2.951, 13.317], [0.569, 9.463, 18.185], [10.498, 9.074, 15.493], [6.032, 9.753, 15.809], [0.664, 4.485, 19.536], [3.472, 6.2, 15.613], [2.419, 1.098, 15.892], [8.45, 6.192, 15.738], [3.584, 2.544, 13.655], [4.611, 9.707, 13.447], [8.399, 2.328, 18.206], [9.513, 7.878, 14.089], [0.429, 2.435, 18.116], [1.985, 4.414, 12.639]]}, "structure_after_r2SCAN": {"cell_angstrom": [10.5, 10.5, 29.0], "elements": "O O O O Si O O Si Si Si O O Si O O O O Si Si O O O O O Si Si O Si O O O O O Si Si Si O Si Si Si Si O O O O O O Si O O O O O O O O O O Si Si Si O O Si O O Si O O O Si O O O O O Hf O O Hf O O O O Hf O O O O O O O Hf O Hf O Hf O O Hf O O Hf Hf Hf Hf O Hf Hf O O Hf O O Hf O O O O O O Hf Hf O Hf O O O O O Hf Hf Hf O O Hf O Hf O O Hf O O O Pb Pb O Sc O Sc Pb O Pb Pb Pb O O O O O O", "tags": "10110100000110001001000101100101011111111000110110010101111011101001000121111222212212211111221112221112111221121212212121112112121222221221122211111111111111111", "positions_angstrom": [[1.87, 5.616, 10.234], [8.428, 9.501, 7.194], [1.259, 2.492, 9.355], [0.94, 6.663, 12.344], [6.46, 1.243, 5.717], [6.18, 7.019, 11.383], [7.334, 5.438, 5.434], [0.918, 10.482, 6.232], [5.293, 10.36, 7.962], [8.407, 6.592, 5.893], [3.147, 2.494, 5.8], [9.162, 5.429, 12.67], [7.362, 8.131, 11.079], [2.041, 4.934, 5.771], [6.105, 4.55, 7.684], [6.341, 0.931, 7.31], [5.209, 0.049, 9.543], [0.314, 2.493, 8.044], [7.405, 8.448, 7.889], [1.619, 10.434, 9.848], [0.814, 1.424, 6.954], [8.409, 8.034, 5.062], [5.873, 8.886, 7.501], [5.441, 4.727, 12.668], [0.693, 5.272, 6.638], [6.029, 0.026, 12.716], [5.517, 1.282, 11.726], [3.574, 0.929, 5.846], [9.287, 2.164, 8.437], [5.158, 2.691, 9.433], [3.861, 0.274, 7.321], [6.677, 0.885, 13.886], [2.281, 0.068, 5.334], [1.418, 9.127, 8.95], [2.124, 5.655, 11.835], [9.799, 6.916, 12.606], [3.6, 6.426, 11.972], [1.574, 6.836, 9.238], [8.832, 2.081, 10.004], [8.986, 3.821, 12.365], [1.09, 1.342, 10.496], [7.872, 6.982, 7.385], [10.147, 10.115, 5.283], [5.003, 0.852, 5.048], [8.848, 7.658, 11.52], [2.695, 8.05, 8.987], [0.218, 3.897, 7.303], [5.831, 1.423, 10.157], [1.571, 2.033, 14.324], [9.927, 5.966, 5.867], [1.153, 6.205, 7.866], [7.0, 9.499, 11.884], [7.592, 0.254, 5.057], [2.298, 8.775, 14.277], [3.555, 4.084, 7.811], [7.419, 1.343, 9.99], [4.866, 5.18, 9.978], [8.669, 3.512, 10.763], [2.344, 2.638, 13.048], [6.264, 4.364, 6.052], [5.114, 5.771, 11.5], [9.986, 1.168, 10.743], [0.44, 7.98, 9.637], [4.898, 4.13, 8.725], [2.044, 1.648, 11.74], [6.743, 2.852, 5.603], [3.355, 4.049, 6.185], [10.33, 3.09, 12.757], [0.94, 9.397, 7.436], [4.732, 4.597, 5.497], [8.635, 9.6, 5.585], [7.462, 8.459, 9.5], [5.421, 8.466, 21.668], [10.718, -0.403, 15.926], [4.125, 8.462, 17.956], [6.858, 6.757, 19.481], [8.0, 1.282, 19.4], [8.19, -0.28, 23.428], [2.892, 8.464, 21.462], [1.65, 1.466, 23.05], [8.19, 6.722, 23.439], [9.006, 3.166, 19.72], [8.19, 3.215, 23.434], [5.746, 3.22, 23.476], [5.336, -0.212, 18.142], [5.746, 6.714, 23.479], [5.425, 1.468, 21.663], [9.345, 6.774, 19.843], [4.129, 6.667, 19.809], [9.337, -0.315, 19.801], [4.072, 3.225, 19.763], [6.425, 1.747, 18.267], [6.895, 1.467, 23.056], [10.668, 8.466, 21.671], [2.633, 1.518, 19.261], [1.568, -0.282, 19.469], [7.96, 8.485, 19.328], [5.748, -0.281, 23.479], [8.141, 4.975, 21.478], [6.893, 8.466, 23.06], [10.058, 3.338, 15.976], [9.507, 5.035, 17.964], [10.642, -0.293, 17.904], [1.645, 4.967, 23.052], [2.685, 8.483, 19.301], [2.891, 4.951, 19.376], [6.551, 4.583, 18.243], [4.307, 6.716, 21.947], [6.889, 4.967, 23.06], [9.317, 8.447, 17.819], [6.62, 8.531, 17.741], [9.554, 6.718, 21.961], [5.354, -0.213, 16.181], [8.14, 8.468, 21.474], [8.084, 5.098, 19.392], [5.424, 4.968, 21.66], [11.002, 3.22, 23.481], [6.797, -0.351, 19.63], [2.943, 6.72, 23.426], [10.891, 6.414, 16.158], [10.67, 4.97, 21.666], [10.34, 3.001, 17.878], [5.387, 6.805, 18.035], [4.021, -0.201, 19.794], [4.31, 3.218, 21.944], [3.962, 5.012, 17.642], [5.452, 3.452, 15.664], [2.896, 1.469, 21.462], [5.603, 6.683, 16.035], [2.943, 3.214, 23.419], [5.19, 3.218, 17.624], [4.312, -0.283, 21.945], [9.558, 3.219, 21.959], [11.003, -0.282, 23.479], [10.672, 1.47, 21.667], [1.648, 8.464, 23.052], [1.631, 6.566, 19.311], [9.56, -0.282, 21.956], [2.943, -0.286, 23.416], [3.922, 1.498, 17.734], [10.587, 6.872, 18.059], [2.894, 4.973, 21.466], [11.001, 6.715, 23.483], [8.145, 1.472, 21.473], [2.994, 8.969, 12.236], [9.836, 1.592, 14.426], [7.803, 3.381, 13.354], [5.897, 2.815, 13.643], [1.379, 8.473, 17.663], [11.198, 8.298, 15.274], [6.626, 8.785, 15.318], [1.488, 3.535, 19.097], [4.219, 5.305, 14.998], [3.166, 0.424, 15.219], [9.01, 5.238, 15.433], [3.883, 2.41, 13.512], [4.798, 9.639, 13.279], [9.182, 1.308, 17.792], [9.739, 7.707, 13.988], [1.217, 1.489, 17.755], [2.241, 4.231, 12.549]]}, "run_times": ["melt and quench of 2 cells with the learned potential PET-MAD, 64 runs (161 atoms): 2,574 to 8,389 s each on 4 vCPUs (AMD EPYC, Intel Xeon).", "r²SCAN relaxation, 128 runs (161 atoms): 114 to 1,259 s each on 16 vCPUs (AMD EPYC, Intel Xeon).", "HSE06 single point, 4 runs (161 atoms): 429 to 962 s each on 16 vCPUs (AMD EPYC, Intel Xeon)."]}